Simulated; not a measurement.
{"material": "amorphous SiO₂/largely crystalline HfO₂ with an oxide layer of 75% Nb and 25% Li", "family": "dipole layers between amorphous silica and largely crystalline hafnia", "design": {"dopant": "Li", "codopant": "Nb", "share": 75}, "added_cations_1e14_per_cm2": {"Li": 1.81, "Nb": 5.44}, "method": "Learned potentials made this structure. NEP89 quenched the two films, and PET-MAD relaxed them, and then, with every mass set to 25 u, melted the middle of the stack at 5000 K, held it at 3200 K for 4.5 ps, cooled it to 1400 K in 9 ps and then to 100 K, and relaxed it. r²SCAN at 500 eV (PAW, Γ point, dipole correction) then relaxed it for up to 12 steps, towards 0.12 eV/Å. Atoms tagged 0 stayed where the potentials put them, and those tagged 2 moved as one body. The undoped stacks' and crystalline oxides' values were calculated beforehand in the DFT code, with the same PAW files. A threshold shift is the vacuum step of a blank, which is the same stack with a layer of HfO₂, less this stack's.", "check_against_measurements": "This method missed its check: for six elements, differences between mean shifts were 0.32 V off, where 0.25 was allowed and predicting no change gives 0.44. That supports a large change's direction, and not its size. The other quantities are unchecked. No measured shift was compared for Li. No measured shift was compared for Nb.", "limits": "There is no silicon channel, gate metal or fixed charge, and the layer was put at the interface by hand. The potentials have no explicit long-range electrostatics. PET-MAD's energies favour large dipoles more than r²SCAN's do, so it probably exaggerates differences between layers. The slab's free faces can set its gap. The melt's height is fixed by an assumed volume for each oxide, which the added thickness mostly repeats.", "note": "This is one small glass. Its step scatters from glass to glass by 0.6 to 1.2 V, depending on the layer, so only the mean of many is a prediction. A state's shares are as the DFT code divides it among the atoms, and another division would give other shares.", "zero_of_the_shifts": "The blank only adds HfO₂ to HfO₂, which should shift nothing, yet its vacuum step lies 0.26 ± 0.05 V from that of the stack with no layer, for an unknown cause. So the zero of these shifts is unsure by about that much, and those from the blank were mostly more negative than the measured ones.", "threshold_shift_of_all_cells_V": {"mean": -0.38, "standard_error": 0.066, "cells": 128, "mean_from_the_stack_with_no_layer": -0.116}, "r2SCAN": {"vacuum_step_hafnia_less_silica_eV": -0.352, "slab_gap_eV": 3.348, "highest_filled_state_shares": {"Si": 0.0, "O": 0.95, "Hf": 0.04, "Nb": 0.0, "Li": 0.0}, "lowest_empty_state_shares": {"Si": 0.01, "O": 0.33, "Hf": 0.02, "Nb": 0.63, "Li": 0.0}, "threshold_shift_V": -1.275, "largest_force_left_eV_per_angstrom": 0.088, "dopants": {"Li": {"effective_coordination_number": 3.39, "oxygen_bond_angstrom": 2.018, "share_of_its_oxygens_on_Si": 0.43, "share_of_its_oxygens_on_Hf": 0.57}, "Nb": {"effective_coordination_number": 4.54, "oxygen_bond_angstrom": 1.925, "share_of_its_oxygens_on_Si": 0.27, "share_of_its_oxygens_on_Hf": 0.58}}, "Si_O_Si_bridges": 43, "oxygens_on_one_Si": 10, "O_O_bonds": 0}, "structure_from_the_learned_potentials": {"cell_angstrom": [10.5, 10.5, 29.0], "elements": "Si Si O O Si O O Si O Si Si Si O O O O Si Si O O O O Si O O O O O Si O Si O O O O O Si O Si O Si O O O O O O O O O Si O Si Si Si Si O Si O O O O O Si Si O O O O O O Si O O O O O O Hf O O O O O Hf O O Hf O Hf O O Hf O O O Hf Hf O Hf Hf O O Hf O O O O Hf Hf O Hf Hf Hf O O O O Hf O O O O O O O Hf O Hf Hf O O Hf O O O O Hf Hf Hf O Hf O O Nb Nb O Nb O O Li Nb O O Nb Nb O O O Li O O O O O O O O", "tags": "100111101110010111010010101001011010100111000111111010001110000100111010112212212112222221111121121222211212222121211112221111112122212121211122111111111111111111111111", "positions_angstrom": [[6.831, 2.394, 11.606], [10.06, 7.42, 6.339], [2.42, 7.739, 7.478], [3.833, 7.753, 9.654], [1.67, 1.838, 12.016], [0.88, 3.457, 9.593], [6.928, 3.715, 10.645], [6.4, 3.985, 6.886], [5.839, 9.071, 10.208], [2.853, 1.078, 14.903], [9.359, 0.97, 12.748], [7.18, 6.887, 6.033], [9.618, 8.591, 7.391], [1.85, 1.259, 16.129], [2.889, 2.609, 8.402], [0.691, 9.503, 9.951], [1.935, 4.313, 10.524], [7.358, 4.96, 9.628], [6.654, 5.325, 5.943], [1.159, 5.726, 10.617], [2.307, 5.9, 5.682], [6.117, 7.909, 5.302], [5.646, 1.84, 14.191], [0.992, 3.598, 6.876], [3.583, 4.33, 10.147], [8.722, 7.001, 5.473], [9.929, 7.566, 11.237], [6.251, 1.048, 8.45], [8.091, 9.01, 7.756], [7.633, 4.8, 16.172], [3.432, 8.661, 8.328], [2.143, 1.036, 10.661], [5.456, 0.072, 16.544], [0.709, 1.144, 8.323], [5.62, 2.642, 12.705], [4.889, 4.062, 7.455], [10.075, 5.969, 11.035], [2.571, 5.163, 8.156], [4.986, 8.916, 5.927], [1.339, 9.027, 12.457], [1.592, 0.197, 9.346], [9.416, 10.052, 11.918], [0.806, 8.001, 5.435], [0.138, 6.085, 7.1], [6.625, 2.439, 6.305], [6.256, 6.228, 9.77], [6.516, 0.987, 10.875], [10.008, 5.095, 12.394], [2.111, 3.443, 11.93], [8.854, 5.484, 10.043], [5.138, 6.698, 13.501], [2.778, 10.134, 8.321], [0.088, 9.034, 11.403], [1.266, 2.675, 8.211], [3.678, 4.028, 8.522], [6.469, 0.862, 6.825], [6.8, 2.444, 15.08], [5.312, 7.51, 10.355], [8.151, 2.009, 12.437], [7.447, 4.266, 8.085], [7.717, 10.283, 6.769], [4.834, 8.659, 7.534], [3.55, 8.438, 5.241], [6.6, 10.431, 9.681], [1.484, 5.181, 6.93], [7.299, 7.582, 7.519], [4.162, 2.073, 14.858], [7.986, 9.686, 9.22], [0.089, 1.825, 12.145], [5.354, 0.035, 5.9], [5.11, 7.096, 11.917], [2.321, 7.546, 5.863], [7.429, 6.45, 18.123], [8.259, 0.95, 16.643], [3.538, 4.463, 23.708], [5.983, 7.958, 23.756], [10.052, 2.994, 17.685], [6.303, 6.206, 21.944], [7.42, 0.958, 22.224], [7.458, 2.815, 18.097], [3.582, 6.202, 21.748], [1.603, 4.815, 15.722], [5.997, 7.937, 16.54], [8.837, 9.705, 21.747], [7.42, 4.457, 22.23], [8.791, 7.958, 23.704], [3.537, 0.958, 23.699], [2.171, 7.955, 22.225], [5.978, 0.953, 23.749], [8.415, 3.025, 16.149], [2.62, 0.936, 19.987], [10.331, 9.999, 17.56], [9.179, 9.829, 19.601], [6.591, 6.705, 14.155], [8.784, 0.96, 23.7], [3.308, 9.981, 14.849], [8.889, 6.189, 19.551], [10.085, 6.205, 23.333], [4.248, 7.834, 14.35], [2.171, 4.457, 22.23], [4.836, 9.704, 23.327], [6.302, 2.708, 21.941], [1.057, 9.706, 21.946], [1.32, 0.915, 18.085], [0.46, 9.239, 15.023], [5.982, 4.453, 23.759], [7.694, 4.505, 20.104], [8.83, 2.711, 21.747], [4.834, 6.204, 23.335], [2.168, 0.958, 22.228], [3.581, 2.714, 21.749], [6.416, 8.168, 18.554], [7.423, 7.955, 22.229], [8.924, 2.808, 19.552], [1.052, 6.205, 21.938], [7.701, 0.994, 20.008], [4.669, 7.623, 19.263], [7.685, 7.963, 20.166], [7.69, 6.712, 15.926], [8.789, 4.463, 23.705], [3.584, 9.703, 21.743], [1.051, 2.706, 21.938], [10.161, 8.043, 19.426], [2.403, 7.923, 20.225], [2.289, 2.836, 18.238], [10.163, 4.467, 19.841], [0.589, 7.875, 17.601], [9.272, 8.047, 16.539], [10.084, 9.705, 23.334], [3.404, 6.152, 19.616], [0.733, 7.954, 23.755], [0.727, 0.958, 23.757], [4.833, 2.706, 23.334], [7.526, 9.23, 15.085], [0.732, 4.454, 23.756], [2.239, 4.44, 20.121], [3.54, 7.956, 23.698], [3.54, 9.511, 19.638], [10.082, 2.706, 23.332], [0.906, 4.49, 18.293], [4.94, 1.98, 18.733], [6.613, 0.913, 18.148], [6.307, 9.704, 21.936], [8.83, 6.208, 21.747], [1.911, 8.538, 14.251], [9.097, 9.942, 15.855], [7.782, 9.638, 18.154], [0.106, 5.193, 14.213], [5.773, 0.238, 13.86], [5.419, 9.979, 19.118], [6.437, 4.506, 18.556], [3.646, 2.886, 19.611], [9.865, 3.614, 14.82], [10.287, 1.066, 19.578], [5.511, 9.372, 15.217], [3.103, 5.948, 15.538], [4.201, 5.39, 13.87], [10.072, 6.008, 17.805], [2.27, 1.293, 13.387], [4.032, 3.847, 12.747], [9.41, 6.358, 14.756], [2.229, 9.605, 18.132], [4.676, 4.488, 19.492], [9.407, 0.648, 14.321], [2.19, 7.606, 16.09], [1.963, 6.275, 18.25], [1.61, 6.668, 13.815], [4.197, 5.572, 16.843]]}, "structure_after_r2SCAN": {"cell_angstrom": [10.5, 10.5, 29.0], "elements": "Si Si O O Si O O Si O Si Si Si O O O O Si Si O O O O Si O O O O O Si O Si O O O O O Si O Si O Si O O O O O O O O O Si O Si Si Si Si O Si O O O O O Si Si O O O O O O Si O O O O O O Hf O O O O O Hf O O Hf O Hf O O Hf O O O Hf Hf O Hf Hf O O Hf O O O O Hf Hf O Hf Hf Hf O O O O Hf O O O O O O O Hf O Hf Hf O O Hf O O O O Hf Hf Hf O Hf O O Nb Nb O Nb O O Li Nb O O Nb Nb O O O Li O O O O O O O O", "tags": "100111101110010111010010101001011010100111000111111010001110000100111010112212212112222221111121121222211212222121211112221111112122212121211122111111111111111111111111", "positions_angstrom": [[6.759, 2.456, 11.541], [10.06, 7.42, 6.339], [2.42, 7.739, 7.478], [3.811, 7.752, 9.637], [1.582, 1.908, 11.915], [0.866, 3.492, 9.561], [6.891, 3.766, 10.582], [6.4, 3.985, 6.886], [5.812, 9.084, 10.191], [2.718, 1.212, 14.796], [9.299, 1.066, 12.615], [7.18, 6.887, 6.033], [9.618, 8.591, 7.391], [1.716, 1.451, 15.998], [2.889, 2.609, 8.402], [0.651, 9.534, 9.91], [1.898, 4.381, 10.482], [7.345, 5.0, 9.594], [6.654, 5.325, 5.943], [1.125, 5.798, 10.527], [2.307, 5.9, 5.682], [6.117, 7.909, 5.302], [5.503, 1.977, 14.059], [0.992, 3.598, 6.876], [3.562, 4.36, 10.137], [8.722, 7.001, 5.473], [9.839, 7.631, 11.142], [6.251, 1.048, 8.45], [8.091, 9.01, 7.756], [7.513, 4.967, 16.004], [3.432, 8.661, 8.328], [2.15, 1.069, 10.622], [5.318, 0.272, 16.355], [0.709, 1.144, 8.323], [5.512, 2.764, 12.567], [4.889, 4.062, 7.455], [10.042, 6.041, 10.956], [2.571, 5.163, 8.156], [4.986, 8.916, 5.927], [1.203, 9.1, 12.413], [1.592, 0.204, 9.336], [9.299, 10.124, 11.818], [0.806, 8.001, 5.435], [0.138, 6.085, 7.1], [6.625, 2.439, 6.305], [6.237, 6.256, 9.704], [6.479, 1.019, 10.85], [9.968, 5.184, 12.312], [2.046, 3.507, 11.884], [8.84, 5.531, 9.961], [5.033, 6.789, 13.446], [2.778, 10.134, 8.321], [-0.02, 9.1, 11.339], [1.266, 2.675, 8.211], [3.678, 4.028, 8.522], [6.469, 0.862, 6.825], [6.64, 2.609, 14.946], [5.295, 7.517, 10.315], [8.08, 2.109, 12.379], [7.447, 4.266, 8.085], [7.717, 10.283, 6.769], [4.834, 8.659, 7.534], [3.55, 8.438, 5.241], [6.589, 10.438, 9.686], [1.484, 5.181, 6.93], [7.299, 7.582, 7.519], [4.002, 2.235, 14.677], [7.973, 9.686, 9.217], [-0.006, 1.886, 11.898], [5.354, 0.035, 5.9], [5.046, 7.069, 11.844], [2.321, 7.546, 5.863], [7.268, 6.654, 17.945], [8.114, 1.15, 16.476], [3.366, 4.696, 23.506], [5.812, 8.19, 23.553], [9.908, 3.169, 17.511], [6.131, 6.439, 21.741], [7.248, 1.191, 22.021], [7.3, 3.032, 17.914], [3.41, 6.435, 21.545], [1.452, 4.974, 15.723], [5.885, 8.135, 16.365], [8.665, 9.938, 21.544], [7.249, 4.69, 22.027], [8.619, 8.191, 23.502], [3.365, 1.191, 23.496], [2.0, 8.188, 22.023], [5.807, 1.186, 23.546], [8.286, 3.194, 15.987], [2.445, 1.165, 19.784], [10.157, 10.223, 17.432], [9.008, 10.049, 19.412], [6.494, 6.863, 14.061], [8.613, 1.193, 23.498], [3.209, 10.126, 14.764], [8.738, 6.405, 19.357], [9.913, 6.438, 23.13], [4.132, 7.971, 14.198], [2.0, 4.69, 22.027], [4.665, 9.936, 23.125], [6.13, 2.941, 21.739], [0.885, 9.939, 21.743], [1.151, 1.159, 17.953], [0.414, 9.355, 15.013], [5.81, 4.686, 23.557], [7.524, 4.734, 19.906], [8.659, 2.944, 21.545], [4.662, 6.437, 23.133], [1.997, 1.19, 22.026], [3.41, 2.946, 21.546], [6.253, 8.388, 18.379], [7.251, 8.188, 22.027], [8.757, 3.035, 19.37], [0.881, 6.438, 21.736], [7.53, 1.214, 19.809], [4.49, 7.858, 19.049], [7.524, 8.189, 19.965], [7.607, 6.869, 15.811], [8.617, 4.696, 23.503], [3.413, 9.936, 21.54], [0.88, 2.939, 21.736], [9.999, 8.255, 19.228], [2.234, 8.152, 20.021], [2.135, 3.064, 18.052], [9.996, 4.695, 19.628], [0.454, 8.111, 17.427], [9.117, 8.265, 16.392], [9.912, 9.938, 23.132], [3.241, 6.383, 19.428], [0.562, 8.186, 23.553], [0.556, 1.19, 23.554], [4.662, 2.939, 23.132], [7.404, 9.47, 14.904], [0.56, 4.686, 23.553], [2.07, 4.67, 19.912], [3.369, 8.189, 23.495], [3.376, 9.729, 19.44], [9.911, 2.939, 23.13], [0.748, 4.71, 18.076], [4.769, 2.209, 18.535], [6.446, 1.136, 17.968], [6.136, 9.937, 21.733], [8.659, 6.441, 21.544], [1.847, 8.66, 14.185], [8.967, 10.137, 15.721], [7.62, 9.852, 17.961], [0.025, 5.336, 14.143], [5.63, 0.394, 13.682], [5.257, 10.202, 18.926], [6.272, 4.723, 18.364], [3.491, 3.126, 19.427], [9.776, 3.75, 14.697], [10.114, 1.292, 19.427], [5.396, 9.541, 15.061], [2.988, 6.072, 15.494], [4.118, 5.486, 13.858], [9.901, 6.228, 17.583], [2.064, 1.34, 13.311], [3.946, 3.959, 12.692], [9.322, 6.52, 14.623], [2.059, 9.83, 17.941], [4.523, 4.711, 19.367], [9.428, 0.785, 14.188], [2.149, 7.767, 15.992], [1.782, 6.503, 18.087], [1.557, 6.756, 13.763], [4.087, 5.752, 16.813]]}, "run_times": ["melt and quench of 2 cells with the learned potential PET-MAD, 64 runs (168 atoms): 2,368 to 6,025 s each on 4 vCPUs (AMD EPYC, Intel Xeon).", "r²SCAN relaxation, 128 runs (168 atoms): 86 to 1,017 s each on 16 vCPUs (AMD EPYC, Intel Xeon).", "HSE06 single point, 4 runs (168 atoms): 381 to 480 s each on 16 vCPUs (AMD EPYC)."]}